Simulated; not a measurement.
{"molecule": "ZrF3Cl", "what": "The cross section and rate for the ionisation of chlorotrifluorozirconium by electrons, with its polarisability, in the gas", "formula": "ClF3Zr", "about": "Each species is calculated as one molecule in vacuum, in its lowest form found. Molecules are chosen to fill series, and some have never been made.", "series": ["The ions of MF3Cl, in the gas", "The ions of ZrClX3, in the gas", "The ions of ZrF3X, in the gas", "The ions of ZrFₙCl, in the gas", "The ions of ZrF₄₋ₙClₙ, in the gas"], "method": {"structure": "The lowest form found of the neutral, a singlet, from starts that the learned potential OrbMol-v2 proposed. It was relaxed in ωB97X-D3(BJ), in PySCF.", "cross_section": "The binary-encounter-Bethe (BEB) model of Kim and Rudd (Phys. Rev. A 50, 3954), a formula with no fitted constant, on the binding and kinetic energies of Hartree–Fock orbitals from PySCF 2.15.1. Those are in def2-TZVP. The level with the largest share (95%) of the orbital that ωB97X-D3(BJ)'s ion lacks is moved to ωB97M-V's vertical ionisation energy, as is any that lies above that, and the others keep Hartree–Fock's energies, which are often too deep. The rates depend strongly on those levels, so they're rougher than the peak. It's the total over all the ions that a collision gives, but leaves out excitation followed by autoionisation. Orbitals of like energies are listed together. Atoms beyond Ne have that basis uncontracted, and SBKJC core potentials, after Huo and Kim (Chem. Phys. Lett. 319, 576). Ionisation from those cores is left out.", "on_G₀W₀'s_levels": "The same sum, on ωB97X-D3(BJ)'s orbitals in that basis, with their binding energies from PySCF's G₀W₀ (density-fitted, by analytic continuation), and with no level moved. Each estimates a band of the photoelectron spectrum, without spin–orbit coupling, though beyond about 20 eV a real band often breaks up into satellites. Levels that DFT puts deeper than 40 eV only keep DFT's energies, and are marked so. A level's make-up is Löwdin's, in the free atoms' orbitals.", "dipole_and_polarisability": "ωB97M-V without its VV10 term, in PySCF, with all electrons in x2c-TZVPPall and diffuse functions. The polarisability is the electronic part alone, from the dipole in small static fields."}, "checks_against_measurements": ["On 1 measured peak cross section of a transition metal's compound, BEB on Hartree–Fock's levels is off by 0.30 Å² (2.0%), but that is too few to judge. BEB on G₀W₀'s levels is off by 9.7%.", "The rates, and the cross sections away from the peak, aren't checked.", "On 23 measured first photoelectron bands of transition metals' compounds (mostly closed shells), G₀W₀ is off by a mean of 0.25 eV (2.6%) and at most 0.7 eV, which passes the limit of 5% that was set beforehand. Their deeper levels aren't checked.", "On 16 measured polarisabilities (of hydrides, halides, three metallocenes and OsO4), ωB97M-V is off by a mean of 0.31 Å³ (3.6%), which passes the limit of 6% that was set beforehand, as do its trends. It had no case like this one, so this counts as unchecked."], "vertical_ionisation_energy_eV": {"ωB97M-V": 12.55, "PBE0-D3(BJ)": 12.47, "r²SCAN-D4": 12.36, "B2GP-PLYP-D3(BJ)": 12.51, "CCSD(T)": 12.57}, "Hartree–Fock_orbitals_[binding_eV,kinetic_eV,electrons]": [[13.4, 23.5, 4, "moved to the ionisation energy"], [14.5, 26.8, 2], [17.7, 83.0, 8], [18.5, 78.9, 6], [19.0, 79.1, 4], [29.6, 16.1, 2], [40.6, 89.0, 4], [41.9, 92.6, 2], [45.2, 54.7, 2], [46.4, 59.9, 4], [71.9, 27.8, 2], [715.6, 1013.4, 6]], "BEB_cross_section_Å²": {"15 eV": 0.47, "20 eV": 1.83, "30 eV": 4.64, "50 eV": 7.4, "70 eV": 8.47, "100 eV": 8.82, "200 eV": 7.75, "500 eV": 4.96, "1000 eV": 3.12}, "its_peak": {"eV": 100, "Å²": 8.82}, "BEB_rate_coefficient_for_Maxwellian_electrons_m³_per_s": {"kT = 2 eV": {"value": 6.2e-17, "with_the_methods'_highest_and_lowest_ionisation_energies": [6.1e-17, 6.9e-17]}, "kT = 3 eV": {"value": 7.5e-16, "with_the_methods'_highest_and_lowest_ionisation_energies": [7.4e-16, 8e-16]}, "kT = 5 eV": {"value": 6.7e-15, "with_the_methods'_highest_and_lowest_ionisation_energies": [6.7e-15, 6.9e-15]}, "kT = 10 eV": {"value": 4.5e-14, "with_the_methods'_highest_and_lowest_ionisation_energies": [4.5e-14, 4.6e-14]}}, "on_G₀W₀'s_levels": {"G₀W₀_levels_[binding_eV,kinetic_eV,electrons,make-up]": [[12.7, 25.3, 4, "91% Cl 3p"], [13.6, 29.1, 2, "83% Cl 3p"], [15.4, 84.5, 8, "97% F 2p"], [16.2, 77.9, 6, "85% F 2p"], [16.6, 78.6, 4, "83% F 2p"], [25.0, 16.1, 2, "90% Cl 3s"], [35.7, 102.1, 4, "77% F 2s"], [36.4, 105.1, 2, "85% F 2s"], [40.1, 43.4, 2, "90% Zr 4p", "DFT's"], [40.8, 47.9, 4, "80% Zr 4p", "DFT's"], [63.2, 27.8, 2, "98% Zr 4s", "DFT's"], [674.0, 1012.9, 6, "100% F 1s", "DFT's"]], "BEB_cross_section_Å²": {"15 eV": 0.497, "20 eV": 2.49, "30 eV": 5.71, "50 eV": 8.83, "70 eV": 9.97, "100 eV": 10.3, "200 eV": 8.93, "500 eV": 5.66, "1000 eV": 3.54}, "its_peak": {"eV": 96, "Å²": 10.3}, "BEB_rate_coefficient_for_Maxwellian_electrons_m³_per_s": {"kT = 2 eV": 7.3e-17, "kT = 3 eV": 9.3e-16, "kT = 5 eV": 8.4e-15, "kT = 10 eV": 5.5e-14}, "agreement": "Its first level, at 12.65 eV, is within 1% of ωB97M-V's vertical ionisation energy without its spin–orbit shift. Its peak is 17% above that on Hartree–Fock's levels, and its rate at kT = 3 eV is 24% above theirs."}, "in_ωB97M-V": {"dipole_moment_D": 0.11, "mean_polarisability_Å³": 7.44}, "atoms_in_ωB97X-D3(BJ)_Å": "Zr 0.000 0.000 0.000; F 1.391 -1.031 -0.765; F 0.591 1.789 0.174; F -0.402 -0.682 1.719; Cl -1.901 -0.085 -1.359", "run_times": ["ωB97X-D3(BJ) relaxations of a neutral species, with its vibrations, and its single points in four functionals and with spin–orbit coupling, and its ions at that structure, its Hartree–Fock orbitals and its dipole in small fields, in PySCF (5 atoms): 668 s on 4 vCPUs (AMD EPYC).", "ωB97X-D3(BJ) single points of a neutral and its cation, with the neutral's Hartree–Fock orbitals and G0W0 levels, in PySCF (5 atoms): 67 s on 4 vCPUs (Intel Xeon)."]}